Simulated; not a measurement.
{"formula": "La2Rh7", "space_group": "R-3m", "property": "core-level shift in X-ray photoemission", "of": {"line": "La 3d", "reference": "fcc lanthanum, in space group 225"}, "method": {"name": "r²SCAN without spin–orbit coupling, with a core electron lifted to the Fermi level on one atom in a supercell of 72 atoms, and the valence electrons relaxed (ΔSCF). Our own script subtracts the reference crystal's result", "program": "VASP 6.6.1", "known_error": "We have set no line of La against a measurement, and it may miss by more than other elements' did. In our tests on 43 lines of metals it missed the measured shifts by 0.3 eV on average, and Pd's and Pt's in intermetallics were about 0.6 too high."}, "notes": ["A real line of La is often split, since a hole can change the filling of the f shell or couple to it, and this gives only one energy for it. The shell needn't screen the hole here as it does in the reference, which can itself shift the line by 1 eV or more. In our tests, a second code's shift was 0.7 eV lower than VASP's for La in LaN, and 1.2 for Ce in CeO₂.", "The sites of La are numbered as the structure lists them, and a value without a site is the mean over its atoms.", "A positive shift is a higher binding energy than the reference's. The initial-state part is from the level's depth in the ground state, and the screening part is positive where the hole is screened less well than in the reference. Satellites, vibrations and surfaces are left out.", "The level's depth is from the crystal's own cell, and the screening part from two runs of the supercell with the same settings, with the hole and without. There the hole's atom is a species of its own, and the others may have softer PAW files.", "The reference was calculated at its structure as relaxed in r²SCAN."], "values": {"binding_energy_shift_eV": 0.15, "initial_state_part_eV": -1.27, "screening_part_eV": 1.42, "binding_energy_shift_by_site_eV": {"La1": 0.14, "La2": 0.16}, "initial_state_part_by_site_eV": {"La1": -1.35, "La2": -1.19}, "screening_part_by_site_eV": {"La1": 1.49, "La2": 1.35}, "counted_from": "the Fermi level", "reference_counted_from": "the Fermi level"}, "structure": {"cell": {"a": 5.301, "c": 39.525}, "sites": [["La", "6c", 0, 0, 0.3534], ["La", "6c", 0, 0, 0.4497], ["Rh", "3a", 0, 0, 0], ["Rh", "6c", 0, 0, 0.1116], ["Rh", "6c", 0, 0, 0.2219], ["Rh", "9d", 0.5, 0, 0.5], ["Rh", "18h", 0.1668, 0.8332, 0.7243]], "relaxed_in": "r²SCAN", "starting_structure": "a calculated one from the Materials Project"}, "ground_state": {"method": "r²SCAN", "program": "our DFT code", "energy_above_hull_meV_per_atom": 10, "magnetic_order": "none"}, "notes_on_the_results": {"notes": ["Only the shift is given, since we have no measured line of the reference to set a scale."]}, "run_times": {"this_property": ["VASP, r²SCAN ground state with its core levels, 2 runs: 25 s (1 atom, 18×18×18 k-mesh) and 4.2 h (18 atoms, 392 k-points) on 16 vCPUs (AMD EPYC).", "VASP, r²SCAN ΔSCF core-level binding energy from a ground state and a core-hole run, 3 runs: from 32 min (27 atoms, 3×3×3 k-mesh) to 5.1 h (72 atoms, 25 k-points) on 16 vCPUs, summing to 9.6 h.", "Together these used 221 vCPU-hours.", "Its runs, timed or not, include those on its reference."]}}